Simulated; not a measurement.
{"formula": "SrNi4O8", "space_group": "R-3m", "property": "thermal expansion", "method": {"name": "the quasi-harmonic approximation to first order (Grüneisen's relation), by finite displacements in r²SCAN+U", "program": "The DFT code for the forces and stresses, with our own scripts for the phonons and their sums", "known_error": "In our test of r²SCAN on 31 insulators without moments, mostly simple and all bonded in three dimensions, which left out unsettled results, the mean coefficient near 300 K was typically 9% from the measured one, and nine in ten were within 20%."}, "notes": ["Wavevectors q are in the reciprocal axes of the conventional cell.", "The remaining notes are on the crystal's structure and ground state.", "In our tests on oxides of divalent Mn or Ni, the gap in r²SCAN with a U was mostly too narrow, by up to 1.8 eV.", "r²SCAN+U can choose the wrong magnetic order, or give one to a crystal that really has none."], "caution": "The crystal's structure or ground state is in some doubt; see the notes after the results.", "structure": {"cell": {"a": 5.667, "c": 17.92}, "sites": [["Sr", "3a", 0, 0, 0], ["Ni", "3b", 0, 0, 0.5], ["Ni", "9d", 0.5, 0, 0.5], ["O", "6c", 0, 0, 0.2198], ["O", "18h", 0.1562, 0.8438, 0.1114]], "relaxed_in": "r²SCAN+U (U = 2.4 eV on Ni)", "starting_structure": "a calculated one from the Materials Project"}, "values": {"mean_linear_expansion_at_300_K_1e-6_per_K": null}, "ground_state": {"method": "r²SCAN+U", "program": "dft", "energy_above_hull_meV_per_atom": 38, "magnetic_order": "antiferromagnetic"}, "notes_on_the_results": {"notes": ["The expansion isn't settled, since its wavevectors have to be checked by a finer set, which would probably take longer than a run is given here. The numbers that follow may be far off, and aren't counted as results. The phonons are frozen waves at one special wavevector, in a supercell of 52 atoms, with the crystal pulled and pushed by up to 0.8%. The wavevectors were chosen from the lattice alone, since none of the learned potentials could guide the choice.", "At 300 K the mean linear coefficient is 5.8 × 10⁻⁶/K: 5.0 across c and 7.2 along c. The mean coefficient is 1.7 at 100 K, 4.2 at 200 K, 6.6 at 400 K, 7.1 at 500 K, 7.5 at 700 K, 7.8 at 1000 K and 7.9 at 1300 K, and averages 7.2 from 300 to 1000 K. The modes and the stiffness are kept as at 0 K, so above 300 K a real crystal's coefficient usually rises further than these do.", "At 300 K the coefficient is the mean Grüneisen parameter, 0.71, times the heat capacity, 2.28 J/(K cm³), over three times the bulk modulus, 94.1 GPa by Reuss's bound, all at the volume that zero-point motion gives at 0 K. The first two multiply to the thermal pressure coefficient, by which the pressure rises at fixed volume: 1.62 MPa/K. The full quasi-harmonic approximation, which lets the crystal soften as it swells and here, as a simplification, takes each frequency as a straight line in the strain, gives 5.9 × 10⁻⁶/K, and in insulators tends to overshoot.", "The lowest third of the modes, at 193 cm⁻¹ on average and with 53% of their kinetic energy on Ni, have a Grüneisen parameter of 0.71, and add 2.5 × 10⁻⁶/K to the mean coefficient. For the middle third (479 cm⁻¹, 81% on O) those are 0.76 and 1.9, and for the highest (576 cm⁻¹, 80% on O) 0.65 and 1.4. Each parameter may be off by 0.4 or more. Modes with a negative Grüneisen parameter cancel 4% of what the rest adds.", "If the cell were held, the thermal pressure would grow by 1.93 across c and 1.38 along c, in MPa/K. The compliances that turn that into strain, at the volume of 0 K, are S₁₁ + S₁₂ = 3.27, S₁₃ = −0.93 and S₃₃ = 7.79 per TPa.", "Zero-point motion changes the static crystal's volume by +0.71%, and warming to 300 K by a further +0.26%, which makes 12.90 Å³ per atom. That takes the bulk modulus from the static crystal's 96.6 GPa to 93.1. The heat capacity at 300 K is 17.7 J/(K·mol of atoms) at constant volume, and 17.8 at constant pressure.", "The calculated modes' frequencies follow, in cm⁻¹ at the volume of 0 K, with each one's Grüneisen parameter under an even pressure in brackets. At q = (1/4, 1/4, 3/4): 72 (−0.91), 90 (1.13), 115 (1.10), 158 (0.84), 162 (1.18), 173 (0.75), 192 (1.67), 224 (0.68), 232 (0.90), 239 (0.55), 250 (0.24), 298 (0.51), 308 (0.63), 352 (0.34), 387 (0.49), 442 (1.60), 453 (1.46), 484 (0.78), 487 (0.58), 500 (1.00), 508 (0.50), 512 (0.55), 520 (0.67), 523 (0.54), 528 (0.82), 532 (0.51), 536 (0.76), 541 (0.94), 547 (1.11), 560 (0.56), 561 (0.61), 569 (0.73), 571 (0.45), 574 (0.56), 577 (0.54), 600 (0.50), 609 (0.59), 616 (0.52), 629 (0.52).", "In DFT the crystal has no imaginary mode at the wavevectors that were calculated for these numbers, at the volume that it has at rest. But in the learned potential PET-OMat, which relaxes the structure in place of DFT, the crystal has an imaginary mode of 34i cm⁻¹ at rest or under a slight strain. None of the distortions that DFT tried, which a separate search in learned potentials chose and which were frozen in with nothing relaxed, lowers its energy by as much as 0.3 meV per atom. If it has a very soft mode after all, so few wavevectors miss what that adds. Left out are defects, melting and other changes of phase, and any anharmonicity beyond the modes' shift with strain. The spins are held in their order of 0 K at every temperature, so the change of volume as that order is lost, as in Invar, is left out too, as is their heat capacity. Heat's excitation of an ion's low-lying d or f levels isn't calculated, so where such levels are unequally filled the axes can be far off.", "A separate calculation of its harmonic spectrum, by frozen waves, found no imaginary mode at its own wavevectors.", "The remaining notes are on the crystal's structure and ground state.", "Learned potentials relaxed some other structures of this formula and put them higher, and DFT didn't calculate them, so one may still be lower."]}, "run_times": {"this_property": ["The learned potential PET-OMat, relaxation, and quasi-harmonic phonons in supercells (13-atom unit cell): 87 s on 4 vCPUs (AMD EPYC).", "The learned potential PET-OMat, search for soft phonons and shears in small supercells, with nothing relaxed (26-atom unit cell, 4 irreducible q-points): 21 s on 4 vCPUs (AMD EPYC).", "The learned potential PET-MAD, search for soft phonons and shears in small supercells, with nothing relaxed (26-atom unit cell, 4 irreducible q-points): 35 s on 4 vCPUs (AMD EPYC).", "r²SCAN+U single point, 3 runs (52 atoms, 32 k-points, spin-polarised): 1.8 to 3.6 min each on 4 vCPUs (Intel Xeon), summing to 7.6 min.", "r²SCAN+U single point (26 atoms, 180 k-points, spin-polarised): 51 s on 16 vCPUs (AMD EPYC).", "r²SCAN+U single point, 112 runs (spin-polarised): from 30 s (26 atoms, 180 k-points) to 4.3 min (52 atoms, 84 k-points) on 16 vCPUs (AMD EPYC), summing to 4.6 h.", "Together these used 74 vCPU-hours."]}}